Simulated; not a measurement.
{"formula": "BeFe2Br8", "space_group": "P1", "property": "band gap", "method": {"name": "HSE06, without phonons or spin–orbit coupling", "program": "dft", "known_error": "In our tests on 44 magnetic insulators of 3d metals, HSE06 missed the measured gap, mostly an edge of absorption, by 0.7 eV on average, and was usually too wide."}, "notes": ["Whether the gap is direct is judged in the zone of the magnetic cell, which is twice as large as the crystal's primitive cell and folds its bands.", "Excitations within a partly filled d shell can absorb light far below this gap.", "The remaining notes are on the crystal's structure and ground state.", "r²SCAN+U+rVV10 can choose the wrong magnetic order, or give one to a crystal that really has none."], "caution": "The crystal's structure or ground state is in some doubt; see the notes after the results.", "values": {"band_gap_eV": 2.77, "gap_type": "indirect", "least_direct_gap_eV": 2.8, "sizes_of_the_largest_moments_within_atomic_spheres_μB": {"Fe": 3.88, "Br": 0.18}}, "structure": {"cell": {"a": 6.533, "b": 7.77, "c": 6.747, "alpha": 88.96, "beta": 98.69, "gamma": 75.8}, "sites": [["Be", "1a", 0, 0, 0], ["Fe", "1a", 0.2618, 0.6624, 0.8484], ["Fe", "1a", 0.5145, 0.1092, 0.2526], ["Br", "1a", 0.1083, 0.7351, 0.1562], ["Br", "1a", 0.1132, 0.4657, 0.6646], ["Br", "1a", 0.122, 0.2019, 0.1726], ["Br", "1a", 0.121, -0.0295, 0.7113], ["Br", "1a", 0.6219, 0.8385, 0.4265], ["Br", "1a", 0.626, 0.5875, 0.9166], ["Br", "1a", 0.6171, 0.3362, 0.4188], ["Br", "1a", 0.6493, 0.0885, 0.9319]], "relaxed_in": "r²SCAN+U+rVV10 (U = 2.5 eV on Fe)", "starting_structure": "a guess, made by putting other elements into another crystal's structure, and relaxing or resizing it with learned potentials"}, "ground_state": {"method": "r²SCAN+U+rVV10", "program": "dft", "energy_above_hull_meV_per_atom": 60, "band_gap_eV": 1.93, "magnetic_order": "antiferromagnetic"}, "notes_on_the_results": {"notes": ["The remaining notes are on the crystal's structure and ground state.", "The crystal's relaxation moved far from the starting structure."]}, "run_times": {"this_property": ["HSE06 single point with band energies (22 atoms, 12 k-points, bands at 6 k-points, spin-polarised): 58 s on 32 vCPUs (AMD EPYC)."]}}